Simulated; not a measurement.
{"step": "SiI2(CH3)2* → SiI(CH3)2* + I*", "face": "Mo(110)", "about": "Part of a network of reactions for the thermal atomic layer deposition of Mo on itself. The slab was cut from the crystal at rev-vdW-DF2's lattice (a = 3.149 Å), and is 6.7 Å thick, with its lowest 50% of atoms held. In rev-vdW-DF2's tests of this slab with Cl, CO and an adatom, a finer k-mesh than the energies' moved an energy of adsorption by up to 0.03 eV (1.5%), a wider cell (where the site was the same) by 0.02 eV (0.8%), and more held layers by 0.02 eV (0.9%), where the percentages are of those energies' mean size. ", "method": "Plane-wave PAW DFT in our DFT code. rev-vdW-DF2 made the structures and vibrations, from starts that learned potentials proposed, and r²SCAN+rVV10, optB88-vdW and RPBE are single points on those structures. optB88-vdW is close kin to rev-vdW-DF2, so their agreement shows little, and RPBE has no dispersion, so it binds large fragments too weakly. A star marks what is adsorbed. Each fragment is alone in its cell on a clean face, where a film that grows is crowded and rough. Energies are electronic, with no zero-point energy unless they say so. The slab is Mo64, with its lowest 32 atoms held, in a cell of 1.12 nm² by 25 Å, with a dipole correction. Its k-mesh is 2×2 shifted for structures and 3×3 for energies, which are extrapolated from a Gaussian smearing of 0.2 eV. Each energy had a search for lower electronic states. rev-vdW-DF2's also tested for a magnet, and the other methods have spin only where it found one. Wavenumbers are with the slab held still, so by the reduced mass the stretch of a bond to one of its atoms is too low, by up to about half where that atom is much the lighter. Reactants and products are each at their lowest found, and apart, from runs that aren't among those timed here. For a metal complex that any cycle doses, a whole silane, H2, O2, O3 and N2O, that is only among the forms in which it lands from the gas. Free molecules and solids were relaxed in rev-vdW-DF2 too, in cells and meshes of their own, and each method has one cutoff for them and the slab. Atoms count as bonded within 1.22 times the sum of their covalent radii plus 0.1 Å, and hollows of different stacking aren't told apart.", "search": "The learned potential PET-MAD began 18 scans and 40 guesses with the bonds half made, and refined the lowest, which it also tried at 24 other places. Another learned potential climbed from 32 copies of the lowest tops. DFT tried 3 of the lowest paths, and a lower one may exist. Moves between sites and conformers are taken to be faster than the step. One calculator jumped between all these structures, which is the likely cause of any warning on its trajectory's energy.", "known_errors": ["Against 15 barriers of small molecules on Ru, Rh, Ir and NiAl, derived from measurements (three are those of functionals that match molecular beams, one of them RPBE), the mean absolute error was 0.41 eV (46% of the mean size) in rev-vdW-DF2, 0.50 (55%) in r²SCAN+rVV10, 0.35 (39%) in optB88-vdW and 0.16 (18%) in RPBE. On average rev-vdW-DF2 put the 7 from the gas 0.56 eV (77%) too low, the 5 splittings on the surface 0.29 eV (31%) too low and the 3 recombinations 0.28 eV (22%) too high. In rev-vdW-DF2, 29 differences between them of over 0.2 eV (0.87 on average) were 58% off, and 86% had the right sign. So rev-vdW-DF2 missed our pass mark (0.2 eV and 25%, with differences under 50% off and 85% right in sign). RPBE met it. Trends between faces are barely tested. No measured case had a halogen, a precursor or a large ligand, or was on Mo or a silicide.", "A random 162 steps were searched again on PET-MAD alone, about three times as hard and from another seed. In rev-vdW-DF2 its top was over 0.1 eV lower (about 14% of a typical barrier) in 24, and that much higher in 11. Only 10 of the lower ones were converged saddles that lead to the products, and those were at most 0.5 eV lower.", "As a test of the program alone, VASP made r²SCAN+rVV10 single points on the same structures for 1099 steps of smaller fragments without spin. Its barriers differed from our DFT code's by a mean 0.004 eV (0.6% of their mean size), and by at most 0.03."], "outcome": "The top is a saddle that was converged on DFT's forces, with a negative curvature along its mode. DFT relaxations from its two sides gave the structures before and after it. Those could stop at 0.05 eV/Å, so either may be a shelf and no true minimum.", "top_above_the_reactants_eV": {"rev-vdW-DF2": 0.02, "r²SCAN+rVV10": 0.04, "optB88-vdW": 0.02, "RPBE": 0.05, "range": "0.03 eV, of values near zero (0.02 eV without RPBE)"}, "top_above_the_free_molecule_eV": {"rev-vdW-DF2": -1.48, "r²SCAN+rVV10": -1.57, "optB88-vdW": -1.49, "RPBE": -0.17, "range": "1.40 eV, 119% of their mean size (0.09 eV without RPBE)", "signs": "agree"}, "reaction_energy_eV": {"rev-vdW-DF2": -0.45, "r²SCAN+rVV10": -0.48, "optB88-vdW": -0.44, "RPBE": -0.16, "range": "0.32 eV, 84% of their mean size (0.04 eV without RPBE)", "signs": "agree"}, "rates": {"about": "By transition-state theory, at kT/h over the highest in free energy of the top and the two sides, with no tunnelling, diffusion or count of equivalent paths. Where two fragments meet, a constant is per site, and is to be multiplied by both coverages. The adsorbate's atoms vibrate harmonically on a rigid slab, with imaginary modes and those under 50 cm⁻¹ raised to that, which understates the entropy of what is loosely bound.", "°C": [200, 300, 400], "forward": {"rev-vdW-DF2_zero_point_change_to_the_top_eV": -0.01, "rev-vdW-DF2_prefactor_over_the_top_at_300_°C_per_s": "2.7e+12", "log10_rate_constant_per_s": {"rev-vdW-DF2": [12.4, 12.4, 12.4], "r²SCAN+rVV10": [12.2, 12.2, 12.3], "optB88-vdW": [12.3, 12.3, 12.4], "RPBE": [12.0, 12.1, 12.2], "range": [0.4, 0.3, 0.2], "range_without_RPBE": [0.2, 0.2, 0.1]}}, "backward": {"rev-vdW-DF2_zero_point_change_to_the_top_eV": 0.06, "rev-vdW-DF2_prefactor_over_the_top_at_300_°C_per_s": "1.7e+12", "log10_rate_constant_per_s": {"rev-vdW-DF2": [6.6, 7.6, 8.3], "r²SCAN+rVV10": [6.0, 7.1, 7.9], "optB88-vdW": [6.6, 7.6, 8.3], "RPBE": [9.3, 9.8, 10.2], "range": [3.3, 2.7, 2.3], "range_without_RPBE": [0.6, 0.5, 0.4]}}, "from_the_gas": {"about": "Of an ideal gas that is trapped at every collision, and then either leaves or takes this step, on 15 sites a nm².", "collisions_per_site_and_s_at_10_Pa": [4600.0, 4200.0, 3800.0], "log10_chance_per_collision": {"rev-vdW-DF2": [0.0, 0.0, 0.0], "r²SCAN+rVV10": [0.0, 0.0, 0.0], "optB88-vdW": [0.0, 0.0, 0.0], "RPBE": [-2.8, -3.0, -3.0], "range": [2.8, 3.0, 3.0], "range_without_RPBE": [0.0, 0.0, 0.0]}}}, "in_rev-vdW-DF2": {"apart": {"SiI2(CH3)2*": "I to 1 Mo; I to 3 Mo", "SiI(CH3)2*": "I to 3 Mo", "I*": "I to 3 Mo"}, "along_the_path": {"before": {"eV_against_the_top_on_the_structures_mesh": -0.02, "parting_Si5–I11_Å": 2.66, "bonded": "I to 1 Mo; I to 2 Mo"}, "top": {"eV_against_the_top_on_the_structures_mesh": 0.0, "parting_Si5–I11_Å": 2.72, "bonded": "I to 1 Mo; I to 2 Mo"}, "after": {"eV_against_the_top_on_the_structures_mesh": -3.35, "parting_Si5–I11_Å": 3.81, "bonded": "C to 1 Mo; Si to 4 Mo; I to 3 Mo (×2)"}}, "at_the_top": {"bonds_to_the_slab_Å": {"I10–Mo(s)": [2.84], "I11–Mo(s)": [2.83, 2.87]}, "own_bonds_Å": {"C1–Si5": 1.87, "Si5–C6": 1.88, "Si5–I10": 2.61, "Si5–I11": 2.72}, "bader_charge_e": -0.21, "bader_charges_e": {"C1": -0.75, "Si5": 1.83, "C6": -0.71, "I10": -0.4, "I11": -0.35}, "work_function_eV": {"clean": 4.84, "with_it": 3.56}, "d_band_centre_of_the_bonded_atoms_when_clean_eV": -0.21, "largest_move_of_a_slab_atom_Å": 0.08, "wavenumbers_cm-1": "40i 21 29 49 57 81 91 97 113 118 129 138 152 225 265 627 671 704 731 744 829 1220 1229 1373 1383 1395 1404 2904 2939 2978 3005 3010 3033", "structure_Å": "C1 0.00 0.00 3.86; H2 0.25 -0.84 4.53; H3 -0.22 -0.40 2.86; H4 -0.91 0.50 4.24; Si5 1.42 1.22 3.83; C6 1.90 1.77 5.57; H7 2.74 2.48 5.54; H8 1.04 2.25 6.05; H9 2.20 0.90 6.17; I10 3.51 0.07 2.77; I11 0.73 3.48 2.49; Mo(s) 2.89 0.60 0.05; Mo(s) -0.75 3.19 0.05; Mo(s) 2.09 3.15 0.03"}}, "notes": ["SiI2(CH3)2* is taken as it lands from the gas, with no full bond from its Si to the slab. A form with one may be much lower, and may be the one in which it lands on another face.", "Past the top further bonds part, to give Si(CH3)2* + 2 I*, so the path doesn't end at the equation's products, and any backward rate follows only from detailed balance."], "doubts": ["Some of these results are doubtful; see the notes after them."], "notes_on_the_results": {"doubts": ["On PET-MAD the molecule broke as it landed in 43 of 112 tries, so it probably also has a faster way to split than this one."]}, "run_times": ["a search for a fragment's poses with the learned potential PET-MAD (75 atoms): 459 s on 16 vCPUs (AMD EPYC).", "a search for a step's saddles with the learned potential PET-MAD (75 atoms): 768 s on 16 vCPUs (Intel Xeon).", "rev-vdW-DF2 search for a saddle and its ends in our DFT code, with the learned potential PET-MAD choosing the steps, 2 runs (75 atoms): 598 to 6,489 s each on 16 vCPUs (AMD EPYC, Intel Xeon).", "rev-vdW-DF2 relaxation of a slab in our DFT code (64 atoms): 29 s on 16 vCPUs (AMD EPYC).", "rev-vdW-DF2 single point on a slab in our DFT code, with a search for lower electronic states, 3 runs (64 to 75 atoms): 20 to 1,472 s each on 16 vCPUs (AMD EPYC, Intel Xeon).", "r²SCAN+rVV10 single point on a slab in our DFT code, with a search for lower electronic states, 2 runs (64 to 75 atoms): 166 to 412 s each on 16 vCPUs (AMD EPYC).", "optB88-vdW single point on a slab in our DFT code, with a search for lower electronic states, 2 runs (64 to 75 atoms): 41 to 153 s each on 16 vCPUs (AMD EPYC, Intel Xeon).", "RPBE single point on a slab in our DFT code, with a search for lower electronic states, 2 runs (64 to 75 atoms): 45 to 117 s each on 16 vCPUs (AMD EPYC, Intel Xeon).", "searches for saddles and their ends with a learned potential, and not DFT (75 atoms): 14 s on one shared H100.", "rev-vdW-DF2 force constants of an adsorbate by finite differences in our DFT code, 2 runs (75 atoms): 1,252 to 1,485 s each on 16 vCPUs (Intel Xeon)."]}